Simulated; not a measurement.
{"series": "Mo adatoms on monolayer WS₂, under strain", "what_changes": "the biaxial strain", "about": "These values are gathered from the members' own records, and the series may have further members that aren't given here. A pair of members is compared in the methods that have both. The methods disagree on it if two put it in opposite orders, each by more than any stated margin, and it's otherwise too close to tell if one is within that margin. Signs are counted likewise. A percentage is null where the mean size is within the margin. Agreement between methods doesn't show that they're right.", "quantities": [{"quantity": "barrier for hopping, in the easiest direction, in eV", "methods_and_checks": ["Plane-wave PAW in the DFT code. Sites and paths were searched on a learned potential that was corrected to each member's first method, and were converged in every semilocal one, while any hybrid's values are single points. A barrier for hopping is the highest saddle on the lowest route that was found from the adatom's lowest site to a copy of it, less that site's energy. On flat faces, mostly of metals, r²SCAN+rVV10's barriers have a median error of 26% against 87 measurements, which misses our mark of 20%. Only 9 of them weren't on metals."], "members": [{"member": "no strain", "note": "Its own record lists a doubt.", "r²SCAN+rVV10": 0.081, "HSE06": 0.024}, {"member": "1.5% of biaxial tension", "note": "Its own record lists a doubt, and the adatom is only metastable on the surface.", "r²SCAN+rVV10": 0.097, "rev-vdW-DF2": 0.444, "HSE06": 0.037}]}, {"quantity": "adsorption energy, in eV", "methods_and_checks": ["Plane-wave PAW in the DFT code. Sites and paths were searched on a learned potential that was corrected to each member's first method, and were converged in every semilocal one, while any hybrid's values are single points. An adsorption energy is from the clean slab and the free atom, and is negative where the atom binds. Against 26 measured adsorption energies of metal atoms, nearly all on metals, r²SCAN+rVV10's median error is 26% (0.53 eV; always guessing the measured median gives 15%), and it binds too strongly in 21. That misses our mark of 10%."], "members": [{"member": "no strain", "note": "Its own record lists a doubt.", "r²SCAN+rVV10": -0.809, "HSE06+D3(BJ)": -1.049}, {"member": "1.5% of biaxial tension", "note": "Its own record lists a doubt, and the adatom is only metastable on the surface.", "r²SCAN+rVV10": -0.838, "rev-vdW-DF2": -1.307, "PBEsol": -1.674, "HSE06+D3(BJ)": -1.065}, {"member": "3% of biaxial tension", "note": "Its own record lists a doubt, and the adatom is only metastable on the surface. A rearranged structure has an adsorption energy of -1.99 eV in r²SCAN+rVV10.", "r²SCAN+rVV10": -1.756, "rev-vdW-DF2": -2.614, "PBEsol": -2.752}]}]}